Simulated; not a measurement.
{"formula": "Ti2NiP", "space_group": "P2_1/m", "property": "orbital make-up of the electronic states", "method": {"name": "r²SCAN, with Löwdin's projections of the states", "program": "our DFT code", "known_error": "In our tests on 61 crystals, our DFT code and VASP agreed within 0.05 eV on a centre and 1 point on a share nine times in ten, but another choice of orbitals often changes a share by 10 to 60% of itself, and typically moves a centre by 0.1 eV, or by 0.3 for an early metal's d and 0.7 for a metal's p."}, "notes": ["Our DFT code projects the states on free atoms' orbitals, made orthogonal by Löwdin's method, and our own script averages over energy, so counts and shares are approximate.", "A shell's centre is the mean energy of the middle 80% of its filled states, over all its element's atoms, and its marks are the means around their 10% and 90% points. Its count includes its share of the bonds, so a formally empty shell has one too.", "Energies are from the Fermi level, and states are counted down to −12 eV, or −17 for Ti 3d and P 3p. A shell may have gaps between its marks, so its centre is a mean and needn't be a level. Weight in a distant band can pull a mark far out, and the centre too.", "Densities of states are of both spins, and are converged to about 5%, except beside narrow peaks and in dips. Those at the Fermi level are averaged over about 0.1 eV, so beside a steep edge they take in its tail.", "The rest of the states lies in shells that aren't named, such as most elements' outer s, or in no orbital, as between the atoms. Most metals' empty p shells aren't projected on, so their neighbours' counts and shares take in part of that weight."], "structure": {"cell": {"a": 4.89, "b": 3.462, "c": 6.971, "beta": 109.75}, "sites": [["Ti", "2e", 0.2205, 0.25, 0.4261], ["Ti", "2e", 0.7172, 0.25, 0.9271], ["Ni", "2e", 0.6396, 0.25, 0.2973], ["P", "2e", 0.138, 0.25, 0.7915]], "relaxed_in": "r²SCAN", "starting_structure": "a calculated one from the Alexandria database"}, "values": {"filled_shells": {"Ti 3d": {"electrons_per_atom": 3.0, "centre_eV": -1.91, "lower_mark_eV": -5.2, "upper_mark_eV": -0.3}, "Ni 3d": {"electrons_per_atom": 8.8, "centre_eV": -2.65, "lower_mark_eV": -4.2, "upper_mark_eV": -1.4}, "P 3p": {"electrons_per_atom": 3.9, "centre_eV": -4.58, "lower_mark_eV": -6.4, "upper_mark_eV": -1.5}}, "states_at_the_fermi_level_per_eV_per_atom": 0.61, "mean_states_per_eV_per_atom_in_ranges_from_the_fermi_level": {"−1.5 to 0 eV": 0.79, "−0.3 to 0 eV": 0.65, "0 to 0.3 eV": 0.76, "0 to 1.5 eV": 0.69}, "shares_at_the_fermi_level_percent": {"Ti 3d": 73, "Ni 3d": 15, "P 3p": 3, "the rest": 9}, "states_at_the_fermi_level_per_eV_per_atom_of_its_element": {"Ti 3d": 0.89, "Ni 3d": 0.38, "P 3p": 0.072}}, "ground_state": {"method": "r²SCAN", "program": "our DFT code", "energy_above_hull_meV_per_atom": 38, "magnetic_order": "none"}, "notes_on_the_results": {"notes": ["Within 1.5 eV of the Fermi level the density of states, per eV and atom and averaged over about 0.1 eV, is highest (1.04) at −0.60 eV. Within 1.5 eV of the Fermi level it is lowest (0.50) at +1.10 eV."]}, "run_times": {"this_property": ["Our DFT code, r²SCAN single point with density of states (8 atoms, 480 k-points, 2,660-point k-mesh for the density of states): 26 s on 16 vCPUs (AMD EPYC)."]}}